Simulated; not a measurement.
{"formula": "PdPtS2", "space_group": "Pmmm", "property": "Seebeck coefficient against doping and temperature", "of": {"carriers": "holes"}, "method": {"name": "Boltzmann equation at a constant relaxation time, on r²SCAN's bands with spin–orbit coupling", "program": "The DFT code and BoltzTraP2 26.3.1", "known_error": "In our tests on 18 doped crystals with gaps under 1 eV in r²SCAN, it missed 76 measured coefficients by 24 μV/K in the median, and nine in ten by under 100."}, "notes": ["BoltzTraP2 interpolated the bands from 516 k-points that symmetry leaves distinct, and misses further points near the edges by about 1 meV.", "Each mass is that of one parabolic band with as many holes and the same conductivity or Seebeck coefficient. Those are of the holes alone, and count the undoped crystal's own among them.", "The values without an axis are for grains of all orientations side by side.", "While one sign of carrier conducts, the coefficient depends on how the relaxation time changes with energy, and not on its length. The second set of values has scattering in proportion to the density of states, which in doped crystals missed measurements by more, nearly always falling short, and sometimes had the wrong sign.", "Doping only moves the Fermi level in the static crystal's bands, which is crude at 10²¹ per cm³. Phonon drag and polarons are left out, and whether the crystal can be so doped or so heated isn't calculated.", "The remaining notes are on the crystal's structure and ground state.", "The ground state's two gaps alone don't show whether spin–orbit coupling has inverted the bands."], "caution": "Some of these results are doubtful; see the notes after them.", "values": {"net_doping_per_cm3": [1e+18, 1e+19, 1e+20, 1e+21], "seebeck_coefficient_microvolt_per_K": {"300 K": [204, 324, 190, 95], "600 K": [37, 102, 281, 153], "900 K": [5, 21, 158, 186]}, "seebeck_coefficient_with_scattering_by_density_of_states_microvolt_per_K": {"300 K": [129, 217, 68, 46], "600 K": [-113, -75, 115, 82], "900 K": [-135, -130, -56, 103]}, "seebeck_coefficient_by_axis_microvolt_per_K": {"a": {"300 K": [338, 318, 170, 93], "600 K": [164, 214, 282, 151], "900 K": [106, 122, 225, 186]}, "b": {"300 K": [153, 290, 162, 87], "600 K": [-37, 24, 246, 145], "900 K": [-55, -41, 96, 181]}, "c": {"300 K": [-37, 417, 284, 101], "600 K": [-40, 30, 303, 160], "900 K": [-46, -31, 120, 191]}}, "conductivity_over_relaxation_time_1e18_per_ohm_m_s": {"300 K": [0.093, 0.37, 3.3, 30], "600 K": [1.3, 1.4, 3.3, 28], "900 K": [4.7, 4.7, 5.3, 26]}, "conductivity_over_relaxation_time_by_axis_1e18_per_ohm_m_s": {"a": {"300 K": [0.14, 0.65, 5.5, 40], "600 K": [1.5, 1.6, 4.8, 39], "900 K": [4.9, 5.0, 6.6, 37]}, "b": {"300 K": [0.083, 0.31, 2.4, 18], "600 K": [1.1, 1.0, 2.1, 16], "900 K": [3.6, 3.5, 3.6, 15]}, "c": {"300 K": [0.058, 0.15, 1.9, 32], "600 K": [1.4, 1.4, 2.9, 29], "900 K": [5.5, 5.5, 5.7, 27]}}, "undoped_seebeck_coefficient_microvolt_per_K": {"300 K": 62, "600 K": 29, "900 K": 3}, "undoped_seebeck_coefficient_with_scattering_by_density_of_states_microvolt_per_K": {"300 K": 12, "600 K": -117, "900 K": -135}, "undoped_seebeck_coefficient_by_axis_microvolt_per_K": {"a": {"300 K": 258, "600 K": 157, "900 K": 105}, "b": {"300 K": 11, "600 K": -44, "900 K": -56}, "c": {"300 K": -198, "600 K": -48, "900 K": -48}}, "undoped_conductivity_over_relaxation_time_1e18_per_ohm_m_s": {"300 K": 0.083, "600 K": 1.3, "900 K": 4.7}, "undoped_conductivity_over_relaxation_time_by_axis_1e18_per_ohm_m_s": {"a": {"300 K": 0.11, "600 K": 1.5, "900 K": 4.9}, "b": {"300 K": 0.076, "600 K": 1.1, "900 K": 3.6}, "c": {"300 K": 0.066, "600 K": 1.4, "900 K": 5.5}}, "undoped_carriers_of_each_sign_per_cm3": {"300 K": 1.2e+18, "600 K": 2e+19, "900 K": 7.2e+19}, "fermi_level_below_the_valence_band_top_eV": {"300 K": [-0.07, -0.02, 0.05, 0.17], "600 K": [-0.1, -0.09, -0.01, 0.15], "900 K": [-0.12, -0.12, -0.07, 0.11]}, "conductivity_mass_in_electron_masses": {"300 K": [0.77, 0.78, 0.86, 0.95], "600 K": [0.92, 0.92, 0.94, 1.0], "900 K": [1.0, 1.0, 1.0, 1.1]}, "seebeck_mass_in_electron_masses": {"300 K": [1.3, 1.4, 1.9, 3.4], "600 K": [2.5, 2.6, 2.7, 3.1], "900 K": [2.9, 2.9, 2.9, 3.0]}, "highest_power_factor_over_relaxation_time_1e10_W_per_m_K2_s": {"300 K": 27, "600 K": 66, "900 K": 92}, "doping_at_that_power_factor_per_cm3": {"300 K": 9e+20, "600 K": 1e+21, "900 K": 1e+21}, "seebeck_coefficient_at_that_power_factor_microvolt_per_K": {"300 K": 102, "600 K": 153, "900 K": 186}, "gap_of_these_bands_eV": 0.16}, "structure": {"cell": {"a": 3.497, "b": 3.496, "c": 6.142}, "sites": [["Pd", "1a", 0, 0, 0], ["Pt", "1h", 0.5, 0.5, 0.5], ["S", "2s", 0.5, 0, 0.2523]], "relaxed_in": "r²SCAN", "starting_structure": "a calculated one from the Open Quantum Materials Database"}, "ground_state": {"method": "r²SCAN", "program": "dft", "energy_above_hull_meV_per_atom": 3, "magnetic_order": "none"}, "notes_on_the_results": {"notes": ["The undoped crystal's own electrons and holes change the coefficient by 10 μV/K or more up to 10¹⁹ per cm³ at 300 K, up to 10²⁰ at 600 K and up to 10²⁰ at 900 K, and the second set's often at heavier doping and lower temperature too. Those values hang on the gap, and on giving electrons and holes the same relaxation time. r²SCAN usually makes a gap too narrow. HSE06 gives these bands a gap of 0.96 eV.", "The bands have a gap of 0.16 eV, against a gap of 0.20 eV without spin–orbit coupling.", "Within 0.3 eV of their top, the valence bands have maxima at the zone-boundary point k = (0.5, 0.5, 0) (one valley), at the zone-boundary point k = (0, 0.5, 0) (one valley, 0.08 eV lower), at the zone-boundary point k = (0, 0, 0.5) (one valley, 0.12 eV lower) and at the zone-boundary point k = (0.5, 0.5, 0) (one valley, 0.28 eV lower). Here k is in the reciprocal axes of the conventional cell. Valleys with a barrier of under 15 meV between them count as one.", "The undoped values hang on the gap, and the coefficient above all on the assumption that electrons and holes have the same relaxation time. At 600 and 900 K the two sets disagree even in its sign, so the bands alone don't settle it.", "The highest power factor is sought among the dopings of 10¹⁷ to 10²¹ per cm³ that give the coefficient the carriers' own sign, and leave the Fermi level within 0.5 eV of the gap. At 600 and 900 K it is still rising at one of those limits.", "The remaining notes are on the crystal's structure and ground state.", "In r²SCAN, a gap as narrow as this crystal's is often half the real one, or less."]}, "run_times": {"this_property": ["r²SCAN+SOC single point with band energies, 3 runs (4 atoms, 280 k-points): from 8 s (bands at 100 k-points) to 13 s (bands at 224 k-points) on 16 vCPUs (AMD EPYC), summing to 29 s.", "BoltzTraP2, band interpolation and Boltzmann transport (4 atoms, 5 bands, 516 irreducible k-points): 7 s on 4 vCPUs (AMD EPYC).", "BoltzTraP2, band interpolation and search for valleys (4 atoms, 5 bands, 516 irreducible k-points): 6 s on 4 vCPUs (AMD EPYC).", "Together these used 8.6 vCPU-minutes."]}}